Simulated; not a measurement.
{"formula": "Ce3Ni13B2", "space_group": "P6/mmm", "property": "a calculation that gave no result", "of": {"calculation": "harmonic phonons", "settings": {"functional": "r2SCAN", "listed": true, "wide": true}}, "method": {"name": "harmonic phonons, for the crystal as relaxed in r²SCAN", "program": "dft"}, "notes": ["The remaining notes are on the crystal's structure and ground state.", "r²SCAN leaves the 4f electron of trivalent Ce at the Fermi level, which can make an insulator a metal. A partly filled 4f shell has several states in r²SCAN, and a calculation can end in one that is up to 0.1 eV per atom above the lowest."], "caution": "The crystal's structure or ground state is in some doubt; see the notes after the results.", "structure": {"cell": {"a": 4.916, "c": 10.931}, "sites": [["Ce", "1a", 0, 0, 0], ["Ce", "2e", 0, 0, 0.3322], ["Ni", "3g", 0.5, 0, 0.5], ["Ni", "4h", "1/3", "2/3", 0.3183], ["Ni", "6i", 0.5, 0, 0.1333], ["B", "2c", "1/3", "2/3", 0]], "relaxed_in": "r²SCAN", "starting_structure": "a calculated one from the Materials Project"}, "ground_state": {"method": "r²SCAN", "program": "dft", "energy_above_hull_meV_per_atom": 10, "magnetic_order": "ferrimagnetic", "kind_of_order_is_decided_in_this_method": false}, "notes_on_the_results": {"notes": ["It was stopped before it finished.", "The remaining notes are on the crystal's structure and ground state.", "DFT often gives a metal weak moments that the real one lacks, so this one's may not be real."]}, "run_times": {"this_calculation": ["r²SCAN single point, 39 runs (spin-polarised): from 17 min (18 atoms, 256 k-points) to 3.1 h (72 atoms, 64 k-points) on 32 vCPUs, summing to 59 h.", "r²SCAN single point, 31 runs (spin-polarised): from 1.7 min (18 atoms, 256 k-points) to 2.3 h (36 atoms, 128 k-points) on 16 vCPUs, summing to 27 h.", "r²SCAN single point, with its SCF unconverged, 4 runs (36 atoms, 128 k-points, spin-polarised): 45 to 96 min each on 16 vCPUs, summing to 5.3 h.", "r²SCAN single point, with its SCF unconverged (72 atoms, 64 k-points, spin-polarised): 2.5 h on 32 vCPUs (Intel Xeon).", "Together these used 2472 vCPU-hours."]}}